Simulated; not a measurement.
{"formula": "TaMn2", "space_group": "P6_3/mmc", "property": "magnetic moments under pressure", "method": {"name": "r²SCAN, from cells of slightly less and more volume with the shape and atoms relaxed, at 0 K", "program": "dft", "known_error": "In our tests of r²SCAN on three strongly magnetic metals, the net moment's fall with pressure was within 12% of the measured one in two of them, but three times too small in YFe₂, and in 29 crystals whose d ln m/d ln V was 1 or more, another meta-GGA found no magnetic order in half, and typically differed by a factor of two in the rest."}, "notes": ["r²SCAN can give V, Cr or Mn moments that are too large, or that the real metal lacks, and may then make it far too soft. In one test, on ten metals in which a third or more of the atoms were of those elements and had at least 1 μB, three bulk moduli were 24 to 43% below the measured ones, and the rest within 18%.", "The values leave out spin–orbit coupling.", "The remaining notes are on the crystal's structure and ground state.", "A non-collinear magnetic order, of which none was calculated, may be lower.", "r²SCAN can give a metal moments that are too large, or that the real one lacks, and can choose the wrong order."], "caution": "The crystal's structure or ground state is in some doubt; see the notes after the results.", "values": {"log_moment_slope_with_log_volume": 2.13, "hydrostatic_bulk_modulus_GPa": 118}, "structure": {"cell": {"a": 4.972, "c": 7.988}, "sites": [["Ta", "4f", "1/3", "2/3", 0.0683], ["Mn", "2a", 0, 0, 0], ["Mn", "6h", 0.8284, 0.6568, 0.25]], "relaxed_in": "r²SCAN", "starting_structure": "a calculated one from the Materials Project"}, "ground_state": {"method": "r²SCAN", "program": "dft", "energy_above_hull_meV_per_atom": 0, "magnetic_order": "antiferromagnetic"}, "notes_on_the_results": {"notes": ["With 2% less and more volume (steps of 0.02 in ln V), and the shape and atoms relaxed, in the same magnetic order, the pressure changes by +2.42 and −2.29 GPa, which is a bulk modulus of 118 GPa. Each 1% of volume changes a by 0.37% and c by 0.26%.", "The integral of the spin density's size, which is 2.03 μB per atom, changes by −4.46% when squeezed and by +4.06% when stretched, so d ln m/d ln V is 2.13.", "The remaining notes are on the crystal's structure and ground state.", "In its magnetic order, a distortion strains the crystal by up to 1.1% and shifts atoms by up to 0.06 Å, which is averaged out in the structure that is given."]}, "run_times": {"this_property": ["r²SCAN relaxation in a fixed cell, 6 runs (24 atoms, 240 k-points, spin-polarised): from 47 s (3 steps) to 84 s (6 steps) on 16 vCPUs (AMD EPYC), summing to 6.6 min."]}}